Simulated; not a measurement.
{"formula": "Cu2CdSn0.25Ge0.75Se4", "space_group": "I-42m", "property": "random alloy", "of": {"alloy": "Cu2CdSn1-xGexSe4", "x": 0.75}, "method": {"name": "r²SCAN on a special quasirandom cell of 96 atoms, at 0 K and without the entropy of mixing; the gap is HSE06's without spin–orbit coupling, self-consistent on one k-point, plus what a dense mesh adds in the end members, and with degenerate band edges averaged", "program": "The DFT code, and icet 4.0 for the arrangement", "known_error": "In our tests on 80 compounds of Cu or Ag, HSE06 missed the measured gap by 0.35 eV on average, and was usually too narrow."}, "notes": ["The gap with spin–orbit coupling is HSE06's, less the 0.05 eV that the coupling takes from the end members' gaps in r²SCAN, in proportion.", "In our tests two codes' mixing energies differed by up to 1.3 meV per atom, which here would be 0.06 eV in the interaction parameter.", "The cell holds only 3 Sn atoms, so it is a rough stand-in for a random alloy, above all for the bowing.", "The distances are means over each shared site's 4 nearest atoms."], "values": {"band_gap_eV": 0.78, "band_gap_with_spin_orbit_eV": 0.73, "gap_type": "direct", "valence_top_at": "Γ", "conduction_bottom_at": "Γ", "bowing_at_this_x_eV": 0.06, "end_members_gaps_in_this_structure_eV": {"Cu2CdSnSe4": 0.61, "Cu2CdGeSe4": 0.85}, "mixing_energy_meV_per_atom": 1.6, "interaction_parameter_eV_per_shared_site": 0.07, "formation_energy_eV_per_atom": -0.425, "density_g_per_cm3": 5.66, "volume_Å3_per_atom": 23.45, "volume_above_vegards_law_percent": 0.0, "mean_nearest_neighbour_distances_Å": {"Sn–Se": 2.57, "Ge–Se": 2.41}}, "structure": {"cell": {"a": 5.792, "c": 11.186}, "sites": [["Cu", "4d", 0, 0.5, 0.25], ["Cd", "2a", 0, 0, 0], [{"Sn": 0.25, "Ge": 0.75}, "2b", 0, 0, 0.5], ["Se", "8i", 0.2341, 0.2341, 0.3635]], "relaxed_in": "r²SCAN", "starting_structure": "one between the relaxed Cu2CdSnSe4 and Cu2CdGeSe4, both begun in the structure of Cu2CdSnSe4, which is a measured one from the Crystallography Open Database"}, "ground_state": {"method": "r²SCAN", "program": "dft", "energy_above_hull_meV_per_atom": 9}, "notes_on_the_results": {"notes": ["r²SCAN's own gap comes to 0.09 eV, which is too near zero to be told.", "Among measured and predicted phases the hull is of Cu5Ge2Se7 (C2), CdSe (P6_3mc), Cu3GeSe4 (I-42m) and SnSe (Pnma), and lies 7 meV per atom below the end members in this structure, from which the mixing energy is taken.", "The structure is the supercell's average, in Cu2CdSnSe4's symmetry, and the atoms lie up to 0.14 Å from its sites. A learned potential took the relaxation's first steps, and DFT finished it.", "The formation energy is relative to fcc Cu, hcp Cd, diamond Ge, grey Sn and trigonal Se."]}, "run_times": {"this_property": ["r²SCAN single point, 5 runs (8 atoms): from 11 s (200 k-points, light settings) to 22 s (432 k-points) on 4 vCPUs (Intel Xeon), summing to 90 s.", "r²SCAN relaxation (8 atoms, 200 k-points, 4 steps): 31 s on 4 vCPUs (Intel Xeon).", "r²SCAN single point with band energies, 6 runs: from 15 s (8 atoms, 12 k-points, bands at 3 k-points) to 11 min (96 atoms, 1 k-point, bands at 5 k-points) on 4 vCPUs (Intel Xeon), summing to 13 min.", "r²SCAN single point with band energies (8 atoms, 245 k-points, bands at 336 k-points): 26 s on 16 vCPUs (Intel Xeon).", "r²SCAN single point with density of states (8 atoms, 5×5×5 k-mesh, 10×10×10 k-mesh for the density of states): 40 s on 4 vCPUs (Intel Xeon).", "r²SCAN+SOC single point with density of states (8 atoms, 5×5×5 k-mesh, 10×10×10 k-mesh for the density of states): 2.6 min on 16 vCPUs (Intel Xeon).", "r²SCAN+SOC single point with band energies (8 atoms, 5×5×5 k-mesh, bands at 10 k-points): 56 s on 16 vCPUs (Intel Xeon).", "r²SCAN+SOC single point with band energies, 2 runs (8 atoms, 12 k-points, bands at 3 k-points): 55 to 63 s each on 4 vCPUs (Intel Xeon).", "The learned potential PET-MAD, first guess at the structure, which DFT may not use (8 atoms): 10 s on 4 vCPUs (Intel Xeon).", "r²SCAN single point, 7 runs (8 atoms): from 9 s (75 k-points, light settings) to 24 s (200 k-points) on 4 vCPUs, summing to 2.1 min.", "r²SCAN relaxation (8 atoms, 5×5×5 k-mesh, 5 steps): 20 s on 4 vCPUs (Intel Xeon).", "r²SCAN relaxation (96 atoms, 2×2×2 k-mesh, 4 steps): 3.5 min on 16 vCPUs (Intel Xeon).", "r²SCAN single point with band energies, 3 runs (8 atoms, 147 k-points): from 17 s (bands at 3 k-points) to 37 s (bands at 70 k-points) on 4 vCPUs (Intel Xeon), summing to 72 s.", "The learned potential PET-MAD, relaxations of the shaken end members, with the choice of their supercell (96 atoms): 52 s on 4 vCPUs (Intel Xeon).", "HSE06 single point with band energies, 2 runs (8 atoms, 75 k-points, bands at 3 k-points): 98 s to 1.9 min each on 4 vCPUs (Intel Xeon).", "HSE06 single point with band energies, 2 runs (8 atoms, 12 k-points, bands at 3 k-points): 33 to 51 s each on 16 vCPUs (Intel Xeon).", "icet and the learned potential PET-MAD, search for a special quasirandom structure, and its relaxation to start DFT from (96 atoms): 38 s on 4 vCPUs (Intel Xeon).", "HSE06 single point with unfolded bands (96 atoms, 1 k-point, bands at 1 k-point): 42 min on 32 vCPUs (Intel Xeon).", "HSE06 single point with unfolded bands (96 atoms, 1 k-point, bands at 1 k-point): 16 min on 60 vCPUs (Intel Xeon).", "Together these used 42 vCPU-hours.", "Of these, the runs added for a random alloy's supercell (methods run: r²SCAN, a learned potential, HSE06, r²SCAN+SOC) used 41 vCPU-hours.", "A calculation may also rest on runs that weren't added for it.", "Its runs, timed or not, include those on its pure end members."]}}